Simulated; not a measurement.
{"formula": "TiNb5Ru10B4", "space_group": "P4/m", "property": "electric field gradients and quadrupole couplings", "method": {"name": "r²SCAN", "program": "dft", "known_error": "In our tests on 74 crystals, 83 quadrupole couplings of various elements lay typically 10% from the measured ones, and within 25% four times in five, though small ones can be far off."}, "notes": ["The gradients are for atoms at rest. Vzz is the tensor's principal value of largest size. A coupling is the size of eQVzz/h, for the isotope's tabulated quadrupole moment Q (Stone, IAEA, INDC(NDS)-0833, 2021). A site's number counts its element's sites in the structure's order."], "caution": "Some of these results are doubtful; see the notes after them.", "values": {"sites": {"Ti": {"Vzz_1e21_V_per_m2": -1.36, "asymmetry": 0.0, "isotope": "49Ti", "quadrupole_coupling_size_MHz": 8.11, "highest_NQR_line_MHz": 1.74}, "Nb1": {"Vzz_1e21_V_per_m2": -2.03, "asymmetry": 0.0, "isotope": "93Nb", "quadrupole_coupling_size_MHz": 15.7, "highest_NQR_line_MHz": 2.62}, "Nb2": {"Vzz_1e21_V_per_m2": -3.19, "asymmetry": 0.99, "isotope": "93Nb", "quadrupole_coupling_size_MHz": 24.6, "highest_NQR_line_MHz": 3.76}, "Ru1": {"Vzz_1e21_V_per_m2": 6.78, "asymmetry": 0.71, "isotope": "101Ru", "quadrupole_coupling_size_MHz": 75.4, "highest_NQR_line_MHz": 20.9}, "Ru2": {"Vzz_1e21_V_per_m2": -2.96, "asymmetry": 0.37, "isotope": "101Ru", "quadrupole_coupling_size_MHz": 32.9, "highest_NQR_line_MHz": 9.62}, "Ru3": {"Vzz_1e21_V_per_m2": -2.98, "asymmetry": 0.2, "isotope": "101Ru", "quadrupole_coupling_size_MHz": 33.1, "highest_NQR_line_MHz": 9.86}, "B": {"Vzz_1e21_V_per_m2": -0.11, "asymmetry": 0.93, "Vzz_axis": "along c", "isotope": "11B", "quadrupole_coupling_size_MHz": 0.103, "highest_NQR_line_MHz": 0.059}}}, "structure": {"cell": {"a": 9.351, "c": 2.999}, "sites": [["Ti", "1a", 0, 0, 0], ["Nb", "1c", 0.5, 0.5, 0], ["Nb", "4j", 0.1745, 0.3214, 0], ["Ru", "2f", 0, 0.5, 0.5], ["Ru", "4k", 0.0699, 0.7843, 0.5], ["Ru", "4k", 0.2811, 0.5718, 0.5], ["B", "4j", 0.119, 0.6258, 0]], "relaxed_in": "r²SCAN", "starting_structure": "a guess, made by putting other elements into another crystal's structure, and relaxing or resizing it with learned potentials"}, "ground_state": {"method": "r²SCAN", "program": "dft", "energy_above_hull_meV_per_atom": 0, "magnetic_order": "none"}, "notes_on_the_results": {"notes": ["By Löwdin's projections, B's p orbital along the axis of Vzz holds 0.84 electrons, and the two across it 0.89 each on average. These counts move charge from anions to cations, so they compare only between sites with like neighbours, and to about 0.03 electron. In our tests an imbalance of under 0.2 electron followed the gradient poorly.", "At Ti, Nb1, Nb2, Ru1, Ru2 and Ru3, a coarser mesh of k-points may change the gradient by up to a quarter, or by 0.04 × 10²¹ V/m² where it is small.", "Where the asymmetry is near 1, Vzz's sign and axis say little."]}, "run_times": {"this_property": ["r²SCAN single point with electric field gradients, 2 runs (20 atoms): 18 s (352 k-points) and 21 s (700 k-points) on 16 vCPUs (Intel Xeon).", "r²SCAN single point (20 atoms, 352 k-points): 29 s on 16 vCPUs (Intel Xeon).", "Together these used 18 vCPU-minutes."]}}